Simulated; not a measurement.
{"material": "Pm-3m ScPd₃(110) on Immm Ti₃B₄(001)", "family": "joints between two conductors", "design": {"substrate": "Ti3B4", "film": "ScPd3", "fit": 1}, "method": "One abrupt interface between two stoichiometric slabs in vacuum, at 0 K, with the film strained to the substrate. Indices are on the axes of each space group's standard setting. Each crystal was relaxed beforehand in r²SCAN+rVV10 in VASP. The learned potential PET-MAD ranked its faces and endings, and with D3 chose the arrangement, and but for magnetic metals and some other magnets set the film's thinning and inner displacements and each slab's far face, which DFT holds as they are. r²SCAN+rVV10 in our DFT code (PAW, 480 eV, dipole correction) relaxed up to 6 Å on each side of the interface, and the same atoms of each slab alone, for up to three pairs of endings. The values are those of the pair with the highest work of separation less the cost of its two cuts, which is the potential's less what the bare slabs gain in DFT.", "check_against_measurements": {"summary": "The works were compared with published values for 30 pairs. The 6 pairs of solid elements, whose values rest on estimated surface energies, were 0.27 J/m² off (root mean square), but the 24 of a metal on a carbide, nitride or boride, mostly measured as liquid drops and then raised by 28% (the median by which the solid metals' calculated surface energies exceed their liquids' measured surface tensions), were 1.3 J/m² too high on average, and their differences hardly beat predicting none (1.15 against 1.26 J/m²). The work functions of 41 faces, nearly all of elements, were 0.31 eV off, and 0.11 eV too low on average. Works between other compounds, and the distance, are unchecked. About a fifth of the library was added after this comparison: most of its magnets, ordered alloys and semimetals, every crystal of over 24 atoms, and those with Pr, Nd or a noble gas.", "properties": {"work of separation": {"bar": "missed, with an error in a change of 1.18 J/m², against a bar of 0.45 and 1.44 for predicting no change", "least_change_taken_as_resolved": "1.45 J/m²"}, "contact potential": {"bar": "missed, with an error in a change of 0.41 eV, against a bar of 0.30 and 0.82 for predicting no change", "least_change_taken_as_resolved": "0.45 eV"}}}, "warnings": ["Nothing tests how far the two crystals would react in time, or whether this interface could be grown. Other faces, endings or oxygen contents can give very different values."], "substrate": {"formula": "Ti3B4", "space_group": "Immm", "lattice_lengths_A": [3.033, 3.254, 13.715], "face": "(001)", "cells_in_the_ending": 1, "outer_planes_before_relaxing": "Ti, B at 0.7 Å, B at 1.7 Å, Ti at 2.5 Å", "on_the_relaxed_bare_face": "each element's outermost atom lies at a depth of 0.0 Å for Ti and 0.7 Å for B", "bare_work_function_eV": 3.82}, "film": {"formula": "ScPd3", "space_group": "Pm-3m", "lattice_lengths_A": [3.966, 3.966, 3.966], "face": "(110)", "cells_in_the_ending": 1, "outer_planes_before_relaxing": "Pd₂, ScPd at 1.4 Å, Pd₂ at 2.8 Å", "on_the_relaxed_bare_face": "each element's outermost atom lies at a depth of 0.0 Å for Pd and 1.3 Å for Sc", "note": "The lattice lengths are the unstrained crystal's, and the bare levels the strained film's.", "bare_work_function_eV": 4.51}, "fit": "4 cells of ScPd₃(110) on 9 of Ti₃B₄(001), with [1-1-2] along [310], in 88.8 Å² and 206 atoms; the film is strained by +0.5% and −0.6% in the plane and +0.3% along its normal", "values": {"work_of_separation_J_per_m2": 3.81, "shortest_distance_across_A": 2.3, "contact_potential_eV": 0.69}, "standard_errors": {}, "definitions": {"work_of_separation_J_per_m2": "The energy to part the interface into two relaxed slabs, with the film still strained.", "shortest_distance_across_A": "The shortest distance between an atom of the substrate and one of the film.", "contact_potential_eV": "The film's work function less the substrate's, on the bare faces that join."}, "search": ["the learned potential PET-MAD, with D3's dispersion, relaxed 30 placings of 3 pairs of endings, and has a work of separation of 4.22 J/m² for this one", "Ti₃B₄ ends, before relaxing and in one cell of its face, in Ti, B at 0.7 Å, B at 1.7 Å, Ti at 2.5 Å", "ScPd₃ ends, before relaxing and in one cell of its face, in Pd₂, ScPd at 1.4 Å, Pd₂ at 2.8 Å"], "other_endings": ["in the same DFT with ScPd₃ ending in Pd, ScPd at 1.4 Å, Pd₂ at 2.8 Å (the cut goes through a plane of Pd₂, and leaves it partly filled, with Pd), which ranks 0.30 J/m² behind: contact potential +0.34 eV and work of separation 3.70 J/m², with a bare work function of 4.16 eV for ScPd₃ and Pd–B nearest across (its joined cell's furthest atom, of Pd, moved 1.69 Å; less sure, for a rearranged joined cell)", "in the same DFT with ScPd₃ ending in ScPd, Pd₂ at 1.4 Å, ScPd at 2.8 Å, which ranks 0.99 J/m² behind: contact potential −0.07 eV and work of separation 2.83 J/m², with a bare work function of 3.75 eV for ScPd₃ and Pd–B nearest across (its joined cell's furthest atom, of Pd, moved 2.20 Å; less sure, for a rearranged joined cell)"], "bonding": "shortest distance across 2.30 Å (Pd–B, the film's atom first); contacts within 1.17 times their covalent radii and 0.7 Å of both atoms' shortest: Pd–B 6.8 per nm² at 2.30–2.43 Å, Pd–Ti 31.5 per nm² at 2.34–3.18 Å", "structure": {"cell_A": [[9.1, 3.254, 0.0], [0.0, 9.762, 0.0], [0.0, 0.0, 40.32]], "symbols": "Ti B B Ti B B Ti Ti B B Ti B B Ti Ti B B Ti B B Ti Ti B B Ti B B Ti Ti B B Ti B B Ti Ti B B Ti B B Ti Ti B B Ti B B Ti Ti B B Ti B B Ti Ti B B Ti B B Ti Ti B B Ti B B Ti Ti B B Ti B B Ti Ti B B Ti B B Ti Ti B B Ti B B Ti Ti B B Ti B B Ti Ti B B Ti B B Ti Ti B B Ti B B Ti Ti B B Ti B B Ti Ti B B Ti B B Ti Sc Pd Pd Pd Sc Pd Pd Pd Sc Pd Pd Pd Sc Pd Pd Pd Sc Pd Pd Pd Sc Pd Pd Pd Sc Pd Pd Pd Sc Pd Pd Pd Sc Pd Pd Pd Sc Pd Pd Pd Sc Pd Pd Pd Sc Pd Pd Pd Sc Pd Pd Pd Sc Pd Pd Pd Sc Pd Pd Pd Sc Pd Pd Pd Sc Pd Pd Pd Sc Pd Pd Pd Sc Pd Pd Pd Sc Pd Pd Pd", "substrate_atoms": 126, "positions_from_the_learned_potential_A": [[9.1, 4.88, 7.12], [1.51, 3.25, 7.77], [3.03, 9.76, 8.71], [1.51, 1.63, 9.58], [3.03, 9.76, 10.47], [1.52, 9.76, 11.39], [3.03, 1.63, 12.1], [1.52, 3.25, 13.88], [9.1, 4.88, 14.6], [1.51, 1.62, 15.51], [9.1, 3.26, 16.4], [1.51, 1.61, 17.27], [3.02, 1.62, 18.11], [1.52, 9.76, 18.93], [9.1, 8.14, 7.12], [1.51, 6.51, 7.77], [3.03, 3.25, 8.71], [1.51, 4.88, 9.58], [3.03, 3.25, 10.47], [1.52, 3.26, 11.39], [3.03, 4.88, 12.1], [1.52, 6.51, 13.88], [0.0, 4.88, 14.6], [1.52, 4.88, 15.52], [0.0, 3.24, 16.41], [1.52, 4.88, 17.3], [3.01, 4.88, 18.16], [1.48, 3.19, 18.96], [9.1, 11.39, 7.12], [1.51, 9.76, 7.77], [3.03, 6.51, 8.71], [1.51, 8.14, 9.58], [3.03, 6.51, 10.47], [1.52, 6.51, 11.39], [3.03, 8.14, 12.1], [1.52, 9.76, 13.88], [0.0, 8.14, 14.59], [1.52, 8.14, 15.51], [0.01, 6.5, 16.39], [1.53, 8.15, 17.27], [3.05, 8.17, 18.17], [1.56, 6.57, 18.96], [3.03, 4.88, 7.12], [4.55, 6.51, 7.77], [6.06, 3.25, 8.71], [4.55, 4.88, 9.58], [6.07, 3.25, 10.47], [4.55, 3.26, 11.39], [6.07, 4.88, 12.1], [4.55, 6.51, 13.88], [3.03, 4.88, 14.6], [4.55, 4.89, 15.51], [3.02, 3.26, 16.39], [4.54, 4.9, 17.28], [6.07, 4.88, 18.15], [4.53, 3.26, 18.85], [3.03, 8.14, 7.12], [4.55, 9.76, 7.77], [6.06, 6.51, 8.71], [4.55, 8.14, 9.58], [6.07, 6.51, 10.47], [4.55, 6.51, 11.39], [6.07, 8.14, 12.1], [4.55, 9.76, 13.88], [3.04, 8.14, 14.6], [4.55, 8.13, 15.53], [3.03, 6.52, 16.41], [4.56, 8.15, 17.32], [6.07, 8.14, 18.15], [4.49, 6.45, 18.97], [3.03, 1.63, 7.12], [4.55, 3.25, 7.77], [6.06, 9.76, 8.71], [4.55, 1.63, 9.58], [6.07, 9.76, 10.47], [4.55, 9.76, 11.39], [6.07, 11.39, 12.1], [4.55, 3.25, 13.88], [3.03, 1.62, 14.59], [4.55, 11.39, 15.49], [3.04, 9.76, 16.4], [4.54, 11.38, 17.25], [6.07, 11.39, 18.09], [4.58, 9.88, 19.02], [6.06, 4.88, 7.12], [7.58, 6.51, 7.77], [9.1, 3.25, 8.71], [7.58, 4.88, 9.58], [9.1, 3.25, 10.47], [7.58, 3.26, 11.39], [9.1, 4.88, 12.1], [7.58, 6.51, 13.88], [6.07, 4.88, 14.61], [7.58, 4.88, 15.53], [6.06, 3.25, 16.39], [7.58, 4.86, 17.32], [9.09, 4.85, 18.17], [7.56, 3.13, 19.02], [6.06, 8.14, 7.12], [7.58, 9.76, 7.77], [9.1, 6.51, 8.71], [7.58, 8.14, 9.58], [9.1, 6.51, 10.47], [7.58, 6.51, 11.39], [9.1, 8.14, 12.1], [7.58, 9.76, 13.88], [6.07, 8.13, 14.61], [7.59, 8.13, 15.51], [6.07, 6.51, 16.42], [7.59, 8.12, 17.28], [0.02, 4.89, 18.16], [7.66, 6.56, 18.97], [6.06, 11.39, 7.12], [7.58, 3.25, 7.77], [9.1, 9.76, 8.71], [7.58, 11.39, 9.58], [9.1, 9.76, 10.47], [7.58, 9.76, 11.39], [9.1, 11.39, 12.1], [7.58, 3.25, 13.88], [6.07, 11.39, 14.59], [7.59, 11.39, 15.49], [6.07, 9.76, 16.39], [7.59, 11.39, 17.25], [0.01, 8.14, 18.11], [7.61, 9.76, 18.85], [2.66, 1.63, 33.12], [4.94, 9.77, 33.2], [2.65, 8.96, 31.97], [0.4, 0.81, 31.97], [0.39, 3.25, 30.49], [2.66, 1.63, 30.51], [0.39, 0.82, 29.11], [2.67, 8.95, 29.11], [2.67, 1.63, 27.72], [0.39, 3.26, 27.72], [2.67, 8.95, 26.31], [0.39, 0.81, 26.31], [0.4, 3.24, 24.94], [2.65, 1.6, 24.87], [0.44, 0.83, 23.41], [2.61, 8.93, 23.41], [2.63, 1.55, 21.89], [0.51, 3.29, 22.14], [3.01, 8.46, 20.54], [0.03, 1.31, 20.54], [0.39, 8.14, 33.12], [2.66, 6.51, 33.2], [0.38, 5.7, 31.97], [7.22, 10.58, 31.97], [7.21, 3.25, 30.49], [0.39, 8.14, 30.51], [7.21, 10.58, 29.11], [0.39, 5.69, 29.11], [0.39, 8.14, 27.72], [7.22, 3.26, 27.72], [0.39, 5.7, 26.31], [7.22, 10.58, 26.31], [7.24, 3.27, 24.95], [0.4, 8.16, 24.88], [7.21, 10.57, 23.63], [0.39, 5.73, 23.51], [0.42, 8.21, 21.9], [7.31, 3.23, 22.17], [0.14, 5.32, 20.55], [7.09, 10.59, 20.99], [7.21, 8.14, 33.12], [0.39, 3.26, 33.2], [7.2, 5.7, 31.97], [4.95, 7.32, 31.97], [4.94, 9.76, 30.49], [7.21, 8.14, 30.51], [4.94, 7.32, 29.11], [7.22, 5.69, 29.11], [7.22, 8.14, 27.72], [4.94, 9.76, 27.72], [7.22, 5.7, 26.31], [4.94, 7.32, 26.31], [4.91, 9.75, 24.95], [7.21, 8.11, 24.98], [4.92, 7.36, 23.44], [7.23, 5.66, 23.43], [7.33, 8.09, 22.41], [4.84, 9.79, 22.18], [6.32, 5.03, 20.42], [5.81, 7.98, 20.43], [4.94, 4.88, 33.12], [7.21, 3.26, 33.2], [4.93, 2.45, 31.97], [2.67, 4.07, 31.97], [2.66, 6.51, 30.49], [4.94, 4.88, 30.51], [2.66, 4.07, 29.11], [4.94, 2.44, 29.11], [4.94, 4.88, 27.72], [2.67, 6.51, 27.72], [4.94, 2.44, 26.31], [2.67, 4.07, 26.31], [2.66, 6.52, 24.94], [4.95, 4.91, 24.99], [2.67, 4.04, 23.52], [4.94, 2.45, 23.63], [4.82, 4.93, 22.42], [2.54, 6.48, 22.15], [5.06, 2.43, 20.99], [2.91, 4.44, 20.55]], "relaxed_positions_A": [[9.1, 4.88, 7.12], [1.51, 3.25, 7.77], [3.03, 9.76, 8.71], [1.51, 1.63, 9.58], [3.03, 9.76, 10.47], [1.52, 9.76, 11.39], [3.03, 1.63, 12.1], [1.52, 3.25, 13.88], [9.1, 4.88, 14.6], [1.51, 1.62, 15.52], [9.1, 3.25, 16.42], [1.51, 1.61, 17.29], [3.02, 1.62, 18.13], [1.52, 9.76, 18.96], [9.1, 8.14, 7.12], [1.51, 6.51, 7.77], [3.03, 3.25, 8.71], [1.51, 4.88, 9.58], [3.03, 3.25, 10.47], [1.52, 3.26, 11.39], [3.03, 4.88, 12.1], [1.52, 6.51, 13.88], [0.0, 4.88, 14.61], [1.52, 4.88, 15.54], [0.0, 3.24, 16.42], [1.52, 4.88, 17.31], [3.01, 4.88, 18.19], [1.51, 3.19, 18.97], [9.1, 11.39, 7.12], [1.51, 9.76, 7.77], [3.03, 6.51, 8.71], [1.51, 8.14, 9.58], [3.03, 6.51, 10.47], [1.52, 6.51, 11.39], [3.03, 8.14, 12.1], [1.52, 9.76, 13.88], [0.0, 8.14, 14.6], [1.53, 8.14, 15.52], [0.01, 6.51, 16.41], [1.53, 8.15, 17.29], [3.05, 8.16, 18.2], [1.53, 6.57, 18.97], [3.03, 4.88, 7.12], [4.55, 6.51, 7.77], [6.06, 3.25, 8.71], [4.55, 4.88, 9.58], [6.07, 3.25, 10.47], [4.55, 3.26, 11.39], [6.07, 4.88, 12.1], [4.55, 6.51, 13.88], [3.03, 4.88, 14.61], [4.55, 4.88, 15.53], [3.02, 3.25, 16.41], [4.54, 4.89, 17.29], [6.07, 4.88, 18.17], [4.52, 3.25, 18.88], [3.03, 8.14, 7.12], [4.55, 9.76, 7.77], [6.06, 6.51, 8.71], [4.55, 8.14, 9.58], [6.07, 6.51, 10.47], [4.55, 6.51, 11.39], [6.07, 8.14, 12.1], [4.55, 9.76, 13.88], [3.04, 8.14, 14.6], [4.55, 8.14, 15.54], [3.03, 6.52, 16.42], [4.55, 8.16, 17.32], [6.07, 8.14, 18.17], [4.5, 6.46, 18.96], [3.03, 1.63, 7.12], [4.55, 3.25, 7.77], [6.06, 9.76, 8.71], [4.55, 1.63, 9.58], [6.07, 9.76, 10.47], [4.55, 9.76, 11.39], [6.07, 11.39, 12.1], [4.55, 3.25, 13.88], [3.03, 1.62, 14.6], [4.55, 11.39, 15.51], [3.04, 9.77, 16.42], [4.54, 11.38, 17.26], [6.07, 11.39, 18.11], [4.57, 9.87, 19.01], [6.06, 4.88, 7.12], [7.58, 6.51, 7.77], [9.1, 3.25, 8.71], [7.58, 4.88, 9.58], [9.1, 3.25, 10.47], [7.58, 3.26, 11.39], [9.1, 4.88, 12.1], [7.58, 6.51, 13.88], [6.07, 4.88, 14.61], [7.58, 4.88, 15.54], [6.07, 3.26, 16.41], [7.58, 4.86, 17.32], [9.09, 4.86, 18.2], [7.56, 3.14, 19.01], [6.06, 8.14, 7.12], [7.58, 9.76, 7.77], [9.1, 6.51, 8.71], [7.58, 8.14, 9.58], [9.1, 6.51, 10.47], [7.58, 6.51, 11.39], [9.1, 8.14, 12.1], [7.58, 9.76, 13.88], [6.07, 8.13, 14.61], [7.59, 8.13, 15.53], [6.07, 6.51, 16.43], [7.59, 8.13, 17.29], [0.02, 4.88, 18.19], [7.63, 6.55, 18.96], [6.06, 11.39, 7.12], [7.58, 3.25, 7.77], [9.1, 9.76, 8.71], [7.58, 11.39, 9.58], [9.1, 9.76, 10.47], [7.58, 9.76, 11.39], [9.1, 11.39, 12.1], [7.58, 3.25, 13.88], [6.07, 11.39, 14.59], [7.59, 11.39, 15.51], [6.07, 9.76, 16.41], [7.59, 11.4, 17.26], [0.01, 8.15, 18.13], [7.61, 9.77, 18.88], [2.66, 1.63, 33.19], [4.93, 9.77, 33.27], [2.65, 8.96, 32.03], [0.39, 0.81, 32.03], [0.38, 3.25, 30.56], [2.66, 1.63, 30.58], [0.38, 0.82, 29.18], [2.66, 8.95, 29.17], [2.66, 1.63, 27.79], [0.38, 3.25, 27.79], [2.66, 8.95, 26.38], [0.38, 0.81, 26.38], [0.39, 3.24, 25.03], [2.64, 1.6, 24.93], [0.42, 0.82, 23.45], [2.62, 8.95, 23.45], [2.64, 1.61, 22.08], [0.48, 3.28, 22.24], [3.01, 8.42, 20.56], [0.02, 1.35, 20.56], [0.38, 8.14, 33.19], [2.66, 6.51, 33.27], [0.37, 5.7, 32.03], [7.22, 10.57, 32.03], [7.21, 3.25, 30.56], [0.38, 8.14, 30.58], [7.21, 10.58, 29.18], [0.39, 5.69, 29.17], [0.38, 8.14, 27.79], [7.21, 3.25, 27.79], [0.38, 5.69, 26.38], [7.21, 10.58, 26.38], [7.24, 3.26, 25.03], [0.41, 8.16, 24.93], [7.2, 10.58, 23.67], [0.39, 5.72, 23.57], [0.4, 8.16, 22.09], [7.32, 3.24, 22.18], [0.13, 5.28, 20.58], [7.09, 10.58, 21.01], [7.21, 8.14, 33.19], [0.38, 3.26, 33.27], [7.2, 5.7, 32.03], [4.94, 7.32, 32.03], [4.93, 9.76, 30.56], [7.21, 8.14, 30.58], [4.93, 7.32, 29.18], [7.21, 5.69, 29.17], [7.21, 8.14, 27.79], [4.93, 9.76, 27.79], [7.21, 5.69, 26.38], [4.93, 7.32, 26.38], [4.91, 9.76, 25.03], [7.2, 8.11, 25.04], [4.92, 7.36, 23.5], [7.22, 5.66, 23.5], [7.32, 8.11, 22.49], [4.82, 9.78, 22.18], [6.29, 5.03, 20.45], [5.85, 7.98, 20.46], [4.93, 4.88, 33.19], [7.21, 3.26, 33.27], [4.92, 2.45, 32.03], [2.67, 4.07, 32.03], [2.66, 6.51, 30.56], [4.93, 4.88, 30.58], [2.66, 4.07, 29.18], [4.94, 2.44, 29.17], [4.93, 4.88, 27.79], [2.66, 6.51, 27.79], [4.93, 2.44, 26.38], [2.66, 4.07, 26.38], [2.66, 6.53, 25.03], [4.94, 4.9, 25.04], [2.65, 4.04, 23.57], [4.94, 2.43, 23.66], [4.82, 4.9, 22.49], [2.57, 6.48, 22.24], [5.05, 2.43, 21.01], [2.9, 4.48, 20.58]], "largest_force_eV_per_A": 0.024}, "run_times": ["structure search with the learned potential PET-MAD and D3 (206 atoms): 604 s on 16 vCPUs (AMD EPYC).", "r²SCAN+rVV10 relaxation of a slab in our DFT code, 7 runs (80 to 206 atoms): 48 to 1,186 s each on 16 vCPUs (AMD EPYC, Intel Xeon).", "r²SCAN+rVV10 single point of a slab in our DFT code, 3 runs (206 atoms): 356 to 500 s each on 60 vCPUs (AMD EPYC, Intel Xeon).", "r²SCAN+rVV10 single point of a slab in our DFT code, 4 runs (80 to 126 atoms): 56 to 157 s each on 16 vCPUs (AMD EPYC)."]}